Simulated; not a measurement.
{"formula": "Ca4Ag5Si3", "space_group": "Cm", "property": "relaxed structure and formation energy", "method": {"name": "r²SCAN", "program": "dft", "known_error": "On alloys and other crystals with few anions or none in our tests, it missed measured formation enthalpies by 0.05 eV per atom and volumes by 1.5% on average. Its competing phases and elements may have used any of our builds. Put on one zero, their energies agreed within 0.13 meV per atom in nine of ten, but about one magnetic run in fifty ended in another state."}, "notes": ["A learned potential took the relaxation's first steps, and DFT finished it. No distortion of lower symmetry was looked for, except any that an order of spins or orbitals brings, so the crystal may be unstable against one.", "The hull is built from a list of measured and predicted phases of these elements, in the same method. Most of those were relaxed by a learned potential and then loosely by DFT, which in a few left the potential's cell as it was.", "In our tests the cohesive energies of 22 transition metals missed by 0.4 eV per atom on average, and a compound carries its elements' errors in proportion.", "The states at the Fermi level are averaged over about 0.1 eV.", "A label such as Ca1 counts that element's sites, in the structure's order.", "The formation energy is relative to fcc Ca, fcc Ag and diamond Si.", "Our list of phases has no other structure of this formula, so none was compared."], "values": {"formation_energy_eV_per_atom": -0.395, "energy_above_hull_meV_per_atom": 8, "cohesive_energy_eV_per_atom": 3.45, "band_gap_eV": 0.0, "states_at_fermi_level_per_eV_per_atom": 0.34, "unenhanced_sommerfeld_coefficient_mJ_per_K2_per_mol_of_atoms": 0.81, "density_g_per_cm3": 5.12, "volume_Å3_per_atom": 21.2, "magnetic_order": "none", "dimensions_of_bonding": 3, "is_polar": true, "nearest_neighbours_Å": {"Si–Si": 2.51, "Ag–Si": 2.57, "Ca–Ag": 3.06, "Ca–Si": 3.07}, "neighbours": {"Ca1": "8 Ag at 3.06 to 3.54 Å, 4 Si (1 at 3.10, 2 at 3.16 and 1 at 3.19 Å) and 2 Ca at 3.64 and 3.69 Å", "Ca2": "9 Ag at 3.13 to 3.38 Å, 3 Si (1 at 3.27 and 2 at 3.45 Å) and 2 Ca at 3.64 and 3.69 Å", "Ca3": "5 Si (2 at 3.07, 2 at 3.11 and 1 at 3.19 Å), 7 Ag at 3.15 to 3.36 Å and 2 Ca at 3.62 and 3.69 Å", "Ca4": "6 Ag (2 at 3.07, 2 at 3.17 and 2 at 3.18 Å), 6 Si at 3.13 to 3.38 Å and 2 Ca at 3.62 and 3.69 Å", "Ag1 and Ag2": "3 Si at 2.60 to 2.68 Å, 1 Ag at 3.04 Å and 6 Ca at 3.07 to 3.36 Å", "Ag3 and Ag5": "1 Si at 2.61 to 2.71 Å, 3 Ag at 2.77 to 2.97 Å and 6 Ca at 3.06 to 3.54 Å", "Ag4": "2 Si at 2.57 Å (125° apart), 2 Ag at 2.84 and 2.97 Å and 6 Ca at 3.07 to 3.35 Å", "Si1": "4 Ag (2 at 2.57, 1 at 2.60 and 1 at 2.71 Å) and 6 Ca at 3.10 to 3.27 Å", "Si2 and Si3": "1 Si at 2.51 Å, 3 Ag at 2.61 to 2.68 Å and 6 Ca at 3.07 to 3.45 Å"}, "lowest_mixture_of_other_formulas": [{"formula": "Ca3AgSi3", "space_group": "C2/m", "share_of_atoms": 0.5, "formation_energy_eV_per_atom": -0.544, "structure_is_by_analogy": true}, {"formula": "Ca2Ag7", "space_group": "Cmcm", "share_of_atoms": 0.429, "formation_energy_eV_per_atom": -0.218, "structure_is_from": "the Materials Project"}, {"formula": "Ca2AgSi3", "space_group": "Fmmm", "share_of_atoms": 0.071, "formation_energy_eV_per_atom": -0.516, "structure_is_from": "the Materials Project"}], "energy_above_that_mixture_meV_per_atom": 8}, "structure": {"cell": {"a": 10.593, "b": 4.544, "c": 10.604, "beta": 94.51}, "sites": [["Ca", "2a", 0, 0, 0], ["Ca", "2a", 0.2034, 0, 0.2937], ["Ca", "2a", 0.4969, 0, 0.5064], ["Ca", "2a", 0.6997, 0, 0.7977], ["Ag", "2a", 0.1966, 0, 0.5885], ["Ag", "2a", 0.4098, 0, 0.7984], ["Ag", "2a", 0.4829, 0, 0.1914], ["Ag", "2a", 0.7225, 0, 0.0879], ["Ag", "2a", 0.9067, 0, 0.3135], ["Si", "2a", 0.2926, 0, 0.0051], ["Si", "2a", 0.799, 0, 0.5271], ["Si", "2a", 0.9771, 0, 0.698]], "relaxed_in": "r²SCAN", "before_relaxation": {"source": "a guess, made by putting other elements into another crystal's structure, and relaxing or resizing it with learned potentials", "space_group": "Cm", "cell": {"a": 10.606, "b": 4.527, "c": 10.687, "beta": 95.07}, "sites": [["Ca", "2a", 0, 0, 0], ["Ca", "2a", 0.2023, 0, 0.2924], ["Ca", "2a", 0.4988, 0, 0.5088], ["Ca", "2a", 0.7013, 0, 0.7986], ["Ag", "2a", 0.1995, 0, 0.588], ["Ag", "2a", 0.4112, 0, 0.7977], ["Ag", "2a", 0.4811, 0, 0.192], ["Ag", "2a", 0.7235, 0, 0.0868], ["Ag", "2a", 0.9054, 0, 0.3215], ["Si", "2a", 0.2925, 0, 0.0034], ["Si", "2a", 0.8025, 0, 0.5316], ["Si", "2a", 0.9803, 0, 0.7003]]}}, "notes_on_the_results": {"notes": ["The relaxed crystal is itself among the listed phases, one built by analogy with a form of Ca₄Au₅Ge₃.", "No lower state came from starting with parallel spins."]}, "run_times": {"relaxation_and_ground_state": ["The learned potential PET-MAD, first guess at the structure, which DFT may not use (12 atoms): 16 s on 4 vCPUs (AMD EPYC).", "r²SCAN single point, 2 runs (12 atoms): 18 s (128 k-points, light settings) and 25 s (50 k-points, spin-polarised) on 4 vCPUs (AMD EPYC).", "r²SCAN single point, 3 runs (12 atoms): from 12 s (128 k-points, spin-polarised, light settings) to 20 s (384 k-points) on 16 vCPUs (AMD EPYC), summing to 46 s.", "r²SCAN relaxation (12 atoms, 160 k-points, 5 steps): 18 s on 16 vCPUs (AMD EPYC).", "r²SCAN single point with band energies (12 atoms, 180 k-points, bands at 277 k-points): 35 s on 16 vCPUs (AMD EPYC).", "Together these used 30 vCPU-minutes."]}}